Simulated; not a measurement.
{"formula": "Ba4Pt2I", "space_group": "R-3m", "property": "plasma frequency and Fermi velocity", "method": {"name": "r²SCAN+rVV10", "program": "The DFT code and BoltzTraP2 26.3.1", "known_error": "In our tests on 28 metals, its plasma frequencies missed the measured ones by 13% in the median and were mostly too high, most of all in the magnets Fe and FeSn, at 1.7 and 2.6 times the measured."}, "notes": ["BoltzTraP2 interpolated the bands from 198 irreducible k-points. The sums over the Fermi surface are at 300 K, without spin–orbit coupling. The plasma frequency is Drude's, unscreened. All electrons are taken to have one mean free path λ, which isn't calculated. Correlations that make electrons heavier are left out."], "structure": {"cell": {"a": 4.55, "c": 47.538}, "sites": [["Ba", "6c", 0, 0, 0.1246], ["Ba", "6c", 0, 0, 0.2798], ["Pt", "6c", 0, 0, 0.4225], ["I", "3a", 0, 0, 0]], "relaxed_in": "r²SCAN+rVV10", "starting_structure": "a calculated one from the Alexandria database"}, "values": {"plasma_frequency_eV": 2.36, "rms_fermi_velocity_1e5_m_per_s": 4.36, "resistivity_times_mean_free_path_1e-16_ohm_m2": 39.4, "lowest_plasma_frequency_eV": 1.19, "highest_plasma_frequency_eV": 2.77, "resistivity_times_mean_free_path_along_best_axis_1e-16_ohm_m2": 29.4, "resistivity_times_mean_free_path_along_worst_axis_1e-16_ohm_m2": 123}, "ground_state": {"method": "r²SCAN+rVV10", "program": "dft", "energy_above_hull_meV_per_atom": 0, "magnetic_order": "none"}, "notes_on_the_results": {"notes": ["The plasma frequency is 2.77 eV in the ab plane and 1.19 along c, with a root mean square of 2.36. On their own k-mesh, these sums have 0.46 states per eV and atom at the Fermi level.", "The resistivity times λ is 29.4 × 10⁻¹⁶ Ω m² in the ab plane and 123 along c, with a harmonic mean of 39.4."]}, "run_times": {"this_property": ["r²SCAN+rVV10 single point with band energies (7 atoms, 196 k-points, bands at 33 k-points): 14 s on 4 vCPUs (Intel Xeon).", "r²SCAN+rVV10 single point with band energies, 4 runs (7 atoms, 196 k-points): from 15 s (bands at 104 k-points) to 36 s (bands at 320 k-points) on 16 vCPUs (Intel Xeon), summing to 86 s.", "BoltzTraP2, band interpolation and Boltzmann transport, 3 runs (7 atoms, 3 bands): from 3 s (33 irreducible k-points) to 3 s (198 irreducible k-points) on 4 vCPUs (AMD EPYC), summing to 9 s.", "Together these used 24 vCPU-minutes."]}}